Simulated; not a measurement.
{"formula": "Sc2Rh5AgB2", "space_group": "P4/mbm", "property": "Bader charges", "method": {"name": "r²SCAN, with Bader's analysis of the density", "program": "our DFT code", "known_error": "In our tests on over 100 crystals, our DFT code's and VASP's mean charges of an element differed by 0.01 e in the median, and by about 0.3 e at most, in perchlorates, where our DFT code's match a calculation with all the electrons."}, "notes": ["A Bader charge is not an oxidation state: in a salt it's usually smaller, and in an alloy it also counts how the atoms share the space.", "Our own script averages the atoms' charges, and gives any maximum of the density on a bond between two like atoms of a non-metal or metalloid to those atoms.", "Electrons between the atoms, as in an electride, count as an atom's unless the density has a maximum there."], "values": {"mean_charges_e": {"Sc": 1.66, "Rh": -0.6, "Ag": -0.18, "B": -0.07}, "mean_basin_volumes_Å3": {"Sc": 10.1, "Rh": 17.1, "Ag": 15.8, "B": 7.5}}, "structure": {"cell": {"a": 9.372, "c": 3.1}, "sites": [["Sc", "4g", 0.1755, 0.6755, 0], ["Rh", "2c", 0, 0.5, 0.5], ["Rh", "8j", 0.072, 0.2237, 0.5], ["Ag", "2a", 0, 0, 0], ["B", "4g", 0.3749, 0.8749, 0]], "relaxed_in": "r²SCAN", "starting_structure": "a calculated one from the Alexandria database"}, "ground_state": {"method": "r²SCAN", "program": "our DFT code", "energy_above_hull_meV_per_atom": 35, "magnetic_order": "none"}, "run_times": {"this_property": ["Our DFT code, r²SCAN single point with Bader charges (20 atoms, 324 k-points): 25 s on 16 vCPUs (Intel Xeon)."]}}